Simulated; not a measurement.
{"formula": "SiC", "space_group": "P6_3mc", "property": "a dopant's or impurity's charge states, levels and formation energy", "of": {"defect": "Mo on C's site", "site": ["C", "2b", "1/3", "2/3", 0.4381]}, "series": ["Guests on C's site in SiC (P6_3mc)", "Mo on C's site in different crystals"], "results": {"r²SCAN": {"method": {"name": "r²SCAN supercell at one k-point, searched from several starting structures in PBEsol, corrected for its size, and set against HSE06's band edges, with the energies of the states that are stable or nearly so from a larger supercell of 184 atoms", "program": "VASP 6.6.1 for the supercells and the alignment of the band edges, and our DFT code for the host's permittivities, gap in HSE06 and competing phases, with our own scripts for the search, the relaxations and the size correction", "known_error": "As it's run here, against 33 measured levels of 4d and 5d metals on a site (21 in Si or Ge), this method was 0.18 eV off on average, or 14% of the gap (35% at worst), and mostly too high, where guessing mid-gap is 26% off. Any that it didn't find in the gap (5) count as at its edge. That passed our mark. The tests of the method as it's run here weren't blind: the calculation, and our rules for which values count, were refined after results on those cases had been seen, though nothing was fitted to them. Formation energies were checked only for 8 interstitial 3d metals in Si, and were 0.43 eV (16%) from measured ones on average, and mostly too low.", "formation_energies": "They are VASP's, all lowered by 0.08 eV, which is our DFT code's difference from it on single points at a charge of +1, each with its own elements. That is because VASP's PAW files here are lighter."}, "values": {"host_band_gap_in_HSE06_eV": 3.14, "stable_charges": [3, 2, 1, 0, -1], "transition_levels": [{"charges": "+3/+2", "above_valence_band_eV": 0.59, "below_conduction_band_eV": 2.55}, {"charges": "+2/+1", "above_valence_band_eV": 1.3, "below_conduction_band_eV": 1.84}, {"charges": "+1/0", "above_valence_band_eV": 1.81, "below_conduction_band_eV": 1.33}, {"charges": "0/-1", "above_valence_band_eV": 3.02, "below_conduction_band_eV": 0.12}], "formation_energy_with_fermi_level_at_valence_band_top_eV": {"+4": 5.27, "+3": 4.93, "+2": 5.52, "+1": 6.82, "0": 8.62, "-1": 11.64, "-2": 14.98}, "formation_energy_with_fermi_level_in_mid_gap_eV": 8.38, "growth_for_these_energies": {"favours_the_defect": "most", "chemical_potentials_from_elements_at_0_K_eV": {"Mo": -0.31, "C": -0.04}, "in_equilibrium_with": ["solid Mo₅Si₃ from the Materials Project", "solid MoSi₂ from the Materials Project"]}, "unpaired_electrons": {"+3": 1, "+2": 0, "+1": 1, "0": 0, "-1": 1}, "capture_of_a_carrier": {"charge_before": 0, "captures": "hole", "zero_phonon_line_eV": 1.81, "relaxation_energy_eV": 0.26, "mean_phonon_energy_meV": 79, "huang_rhys_factor": 3.3, "classical_barrier_to_nonradiative_capture_eV": 2.3, "emission_peak_if_radiative_eV": 1.55, "emission_width_at_300_K_eV": 0.35}}, "bader_charges": {"method": "Bader's partition of r²SCAN's density in our DFT code, on VASP's structures and spins, in units of e. They are usually much smaller than formal charges.", "by_the_cell's_charge": {"+3": {"guest": 0.29, "atom_that_it_replaces": -2.89, "nearest_neighbours": [{"element": "Si", "count": 5, "mean_charge": 2.55, "in_the_perfect_crystal": 2.89}, {"element": "C", "count": 4, "mean_charge": -2.7, "in_the_perfect_crystal": -2.89}]}, "+2": {"guest": 0.03, "atom_that_it_replaces": -2.89, "nearest_neighbours": [{"element": "Si", "count": 5, "mean_charge": 2.54, "in_the_perfect_crystal": 2.89}, {"element": "C", "count": 4, "mean_charge": -2.74, "in_the_perfect_crystal": -2.89}]}, "+1": {"guest": -0.18, "atom_that_it_replaces": -2.89, "nearest_neighbours": [{"element": "Si", "count": 5, "mean_charge": 2.54, "in_the_perfect_crystal": 2.89}, {"element": "C", "count": 4, "mean_charge": -2.76, "in_the_perfect_crystal": -2.89}]}, "0": {"guest": -0.54, "atom_that_it_replaces": -2.89, "nearest_neighbours": [{"element": "Si", "count": 3, "mean_charge": 2.35, "in_the_perfect_crystal": 2.89}, {"element": "C", "count": 4, "mean_charge": -2.79, "in_the_perfect_crystal": -2.89}]}, "−1": {"guest": -0.35, "atom_that_it_replaces": -2.89, "nearest_neighbours": [{"element": "Si", "count": 6, "mean_charge": 2.35, "in_the_perfect_crystal": 2.89}, {"element": "C", "count": 4, "mean_charge": -2.83, "in_the_perfect_crystal": -2.89}]}}}, "second_code": {"method": "Our DFT code repeated the stable states in r²SCAN as single points on VASP's structures and spins, with its own PAW files and its own energies of the elements. It then searched each for a lower electronic state, with the spin free and the atoms held. The structures, the band edges, any change in a larger supercell and any hydrogen-like estimate are taken from the first calculation, so those aren't checked.", "levels_above_valence_band": {"(+3/+2)": {"VASP_eV": 0.59, "dft_eV": 0.6, "difference_as_percent_of_the_gap": 0.2}, "(+2/+1)": {"VASP_eV": 1.3, "dft_eV": 1.31, "difference_as_percent_of_the_gap": 0.4}, "(+1/0)": {"VASP_eV": 1.81, "dft_eV": 1.81, "difference_as_percent_of_the_gap": 0.1}, "(0/−1)": {"VASP_eV": 3.02, "dft_eV": 3.01, "difference_as_percent_of_the_gap": -0.1}}, "formation_energy_from_the_elements_in_mid_gap": {"VASP_eV": 8.19, "dft_eV": 8.11, "difference_as_percent": -1.0}, "search_by_charge": {"+3": "It found no state more than 0.05 eV lower.", "+2": "It found no state more than 0.05 eV lower.", "+1": "It found no state more than 0.05 eV lower.", "0": "It found no state more than 0.05 eV lower.", "−1": "It found no state more than 0.05 eV lower."}}, "g0w0": {"method": "Our DFT code ran G₀W₀ from r²SCAN, without spin–orbit coupling, on the host's own cell, with a k-mesh of 6×6×2, and on the defect's closed shells, with the supercell's 96 sites and one k-point. A closed shell's quasiparticle gives the level with the atoms held, and our own code corrects that for the cell's size, taking its charge as a point. VASP's energy of the relaxation that follows is added where an electron leaves, and subtracted where one arrives. A level that takes several electrons at once is the mean of its steps. These levels weren't converged in the cell's size or checked against measurements, and a d or f level can depend strongly on the functional from which G₀W₀ starts.", "host's_gap_eV": 3.47, "levels": {"(+3/+2)": {"r²SCAN's_level_as_percent_of_HSE06's_gap": 19, "G₀W₀'s_level_above_its_valence_band_eV": 0.54, "as_percent_of_its_gap": 16, "steps": [{"from_charge": 2, "to_charge": 3, "G₀W₀'s_level_with_the_atoms_held_eV": 0.15, "r²SCAN's_relaxation_energy_eV": 0.32, "change_in_a_larger_supercell_eV": 0.07}]}, "(+2/+1)": {"r²SCAN's_level_as_percent_of_HSE06's_gap": 41, "G₀W₀'s_level_above_its_valence_band_eV": 1.36, "as_percent_of_its_gap": 39, "steps": [{"from_charge": 2, "to_charge": 1, "G₀W₀'s_level_with_the_atoms_held_eV": 2.05, "r²SCAN's_relaxation_energy_eV": 0.69, "change_in_a_larger_supercell_eV": -0.01}]}, "(+1/0)": {"r²SCAN's_level_as_percent_of_HSE06's_gap": 58, "G₀W₀'s_level_above_its_valence_band_eV": 1.82, "as_percent_of_its_gap": 53, "steps": [{"from_charge": 0, "to_charge": 1, "G₀W₀'s_level_with_the_atoms_held_eV": 1.52, "r²SCAN's_relaxation_energy_eV": 0.26, "change_in_a_larger_supercell_eV": 0.04}]}, "(0/−1)": {"r²SCAN's_level_as_percent_of_HSE06's_gap": 96, "G₀W₀'s_level_above_its_valence_band_eV": 3.19, "as_percent_of_its_gap": 92, "steps": [{"from_charge": 0, "to_charge": -1, "G₀W₀'s_level_with_the_atoms_held_eV": 3.53, "r²SCAN's_relaxation_energy_eV": 0.33, "change_in_a_larger_supercell_eV": -0.01}]}}}}, "HSE06": {"method": {"name": "HSE06 supercell at one k-point, with the atoms relaxed from where r²SCAN left them after a search in PBEsol, and corrected for its size, with r²SCAN's changes of energy in a larger supercell of 184 atoms", "program": "Our DFT code, after the semilocal runs in VASP 6.6.1, with our own scripts for the search, the relaxations and the size correction", "known_error": "As it's run here, against 33 measured levels of 4d and 5d metals on a site (21 in Si or Ge), this method was 0.12 eV off on average, or 10% of the gap (32% at worst), and mostly too high, where guessing mid-gap is 26% off. Any that it didn't find in the gap (6) count as at its edge. That passed our mark. The tests of the method as it's run here weren't blind: the calculation, and our rules for which values count, were refined after results on those cases had been seen, though nothing was fitted to them."}, "values": {"host_band_gap_eV": 3.14, "stable_charges": [3, 2, 1, 0, -1], "transition_levels": [{"charges": "+3/+2", "above_valence_band_eV": 0.43, "below_conduction_band_eV": 2.71}, {"charges": "+2/+1", "above_valence_band_eV": 1.23, "below_conduction_band_eV": 1.91}, {"charges": "+1/0", "above_valence_band_eV": 1.69, "below_conduction_band_eV": 1.44}, {"charges": "0/-1", "above_valence_band_eV": 3.02, "below_conduction_band_eV": 0.12}], "capture_of_a_carrier": {"charge_before": 0, "captures": "hole", "zero_phonon_line_eV": 1.69, "relaxation_energy_eV": 0.3, "mean_phonon_energy_meV": 75, "huang_rhys_factor": 4.0, "classical_barrier_to_nonradiative_capture_eV": 1.61, "emission_peak_if_radiative_eV": 1.39, "emission_width_at_300_K_eV": 0.37}}}, "DD-RSH-CAM": {"method": {"name": "DD-RSH-CAM supercell at one k-point, with the atoms relaxed from where r²SCAN left them after a search in PBEsol, and corrected for its size, with r²SCAN's changes of energy in a larger supercell of 184 atoms", "program": "Our DFT code, after the semilocal runs in VASP 6.6.1, with our own scripts for the search, the relaxations and the size correction", "known_error": "As it's run here, against 31 measured levels of 4d and 5d metals on a site (21 in Si or Ge), this method was 0.17 eV off on average, or 13% of the gap (32% at worst), and mostly too high, where guessing mid-gap is 25% off. Any that it didn't find in the gap (6) count as at its edge. That passed our mark. It gave no value for 2 more. The tests of the method as it's run here weren't blind: the calculation, and our rules for which values count, were refined after results on those cases had been seen, though nothing was fitted to them."}, "values": {"host_band_gap_eV": 3.34, "stable_charges": [3, 2, 1, 0, -1], "transition_levels": [{"charges": "+3/+2", "above_valence_band_eV": 0.58, "below_conduction_band_eV": 2.76}, {"charges": "+2/+1", "above_valence_band_eV": 1.38, "below_conduction_band_eV": 1.96}, {"charges": "+1/0", "above_valence_band_eV": 1.84, "below_conduction_band_eV": 1.5}, {"charges": "0/-1", "above_valence_band_eV": 3.12, "below_conduction_band_eV": 0.22}], "capture_of_a_carrier": {"charge_before": 0, "captures": "hole", "zero_phonon_line_eV": 1.84, "relaxation_energy_eV": 0.31, "mean_phonon_energy_meV": 73, "huang_rhys_factor": 4.2, "classical_barrier_to_nonradiative_capture_eV": 1.91, "emission_peak_if_radiative_eV": 1.53, "emission_width_at_300_K_eV": 0.37}}}}, "agreement": "The functionals r²SCAN, HSE06 and DD-RSH-CAM agree that this defect can turn positive (a donor level) or negative (an acceptor level), and that it is stable at a charge of +3, +2, +1, 0 and −1. A level counts here however deep it is, and needn't dope the crystal. Of the levels that can be compared, (+3/+2) differs most: r²SCAN, HSE06 and DD-RSH-CAM put it 19%, 14% and 17% of the way up their gaps, and differ by 5% of the gap. These results aren't independent: the hybrids start from r²SCAN's structures and spins, or from each other's, and try no other charge, and r²SCAN takes HSE06's band edges.", "formation_energy_from_the_elements_in_mid_gap": {"about": "The guest comes from its element at 0 K, and any atom that it replaces returns to its own, so no compound limits their chemical potentials. The Fermi level is in the middle of HSE06's gap, and each method has its own lowest charge there. The elements have r²SCAN's structures and magnetic orders in each method, but for weak moments and moves worth under 0.05 eV, and any change that r²SCAN found in a larger supercell is added in each. Unless it's noted otherwise, the r²SCAN and rev-vdW-DF2 values are VASP's, shifted by our DFT code's difference from it on single points in r²SCAN. The HSE06 value comes from the same code and supercells as its levels, with no dispersion forces. The rev-vdW-DF2 value comes from single points in VASP on r²SCAN's structures and spins, at each charge within 0.5 eV of the lowest in r²SCAN. HSE06's and rev-vdW-DF2's formation energies haven't been checked against measurements. HSE06's value rests on elemental Mo, and a hybrid is poorly suited to a metal with partly filled d bands.", "r²SCAN": {"program": "VASP, shifted towards our DFT code", "charge": 1, "energy_eV": 8.11}, "HSE06": {"program": "our DFT code", "charge": 1, "energy_eV": 7.83, "by_charge_with_fermi_level_at_valence_band_top_eV": {"+3": 4.6, "+2": 5.03, "+1": 6.26, "0": 7.96, "−1": 10.97}}, "rev-vdW-DF2": {"program": "VASP, shifted towards our DFT code", "charge": 1, "energy_eV": 7.87}, "agreement": {"on_the_sign": "they agree", "spread_eV": 0.28, "spread_as_percent_of_the_mean_size": 4}}, "explaining_quantities": {"about": "These are for the first supercell, and the charges that came out stable, except those whose energy is only an estimate. Each functional relaxes from the last one's structure, and stops once it's predicted to gain under 8 meV more (16 in r²SCAN, after its first step), so distances may be a few hundredths of an Å off its own minimum, or still the last one's. One k-point can split bonds that should be equal, by as much as 6% for a soft centre in a narrow gap, and so a splitting of that size doesn't show a real distortion. A guest's move off its site may be false too. Orbitals are Kohn–Sham ones at the supercell's one k-point, which misses the band edges, and count from that functional's own valence-band top with no correction for the cell's charge, so they aren't transition levels. The nearest atoms needn't all be bonded.", "host_band_edges_on_r²SCAN's_structure_with_the_mean_potentials_aligned": {"r²SCAN": {"valence_band_top_eV": 0.0, "conduction_band_bottom_eV": 2.61}, "HSE06": {"valence_band_top_eV": -0.48, "conduction_band_bottom_eV": 2.66}}, "host_static_permittivity_in_r²SCAN_principal_values": [9.8, 9.8, 10.4], "r²SCAN": {"moments_and_shares": "within VASP's atomic spheres", "nearest_atoms_of_the_replaced_atom_Å": {"Si": [1.88, 1.88, 1.88, 1.89]}, "by_charge": {"+3": {"nearest_atoms_Å": {"C": [2.17, 2.17, 2.39, 2.39, 2.71], "Si": [2.23, 2.37, 2.37, 2.43, 2.43, 2.67]}, "guest_off_its_site_Å": 1.62, "largest_move_of_a_host_atom_Å": 0.44, "the_cell's_moment_μB": 1, "moment_on_the_guest_μB": 0.66, "highest_filled_orbital": {"eV": 0.04, "percent_on_the_guest": 59}, "lowest_empty_orbital": {"eV": 1.09, "percent_on_the_guest": 72}}, "+2": {"nearest_atoms_Å": {"Si": [2.2, 2.33, 2.33, 2.45, 2.45, 2.69], "C": [2.22, 2.22, 2.4, 2.4]}, "guest_off_its_site_Å": 1.55, "largest_move_of_a_host_atom_Å": 0.46, "the_cell's_moment_μB": 0, "highest_filled_orbital": {"eV": 0.64, "percent_on_the_guest": 70}, "lowest_empty_orbital": {"eV": 1.9, "percent_on_the_guest": 66}}, "+1": {"nearest_atoms_Å": {"Si": [2.2, 2.27, 2.27, 2.63, 2.63], "C": [2.29, 2.3, 2.51, 2.51]}, "guest_off_its_site_Å": 1.22, "largest_move_of_a_host_atom_Å": 0.51, "the_cell's_moment_μB": 1, "moment_on_the_guest_μB": 0.63, "highest_filled_orbital": {"eV": 0.81, "percent_on_the_guest": 59}, "lowest_empty_orbital": {"eV": 1.7, "percent_on_the_guest": 66}}, "0": {"nearest_atoms_Å": {"Si": [2.19, 2.23, 2.23, 2.68, 2.69, 2.7], "C": [2.34, 2.34, 2.58, 2.58]}, "guest_off_its_site_Å": 1.1, "largest_move_of_a_host_atom_Å": 0.49, "the_cell's_moment_μB": 0, "highest_filled_orbital": {"eV": 1.28, "percent_on_the_guest": 72}, "lowest_empty_orbital": {"eV": 2.7, "percent_on_the_guest": 19}}, "-1": {"nearest_atoms_Å": {"Si": [2.24, 2.24, 2.24, 2.67, 2.67, 2.68], "C": [2.36, 2.36, 2.54, 2.54]}, "guest_off_its_site_Å": 1.11, "largest_move_of_a_host_atom_Å": 0.62, "the_cell's_moment_μB": 1, "moment_on_the_guest_μB": 0.07, "highest_filled_orbital": {"eV": 2.07, "percent_on_the_guest": 28}, "lowest_empty_orbital": {"eV": 2.75, "percent_on_the_guest": 16}}}}, "HSE06": {"moments_and_shares": "Hirshfeld's and Voronoi's, in our DFT code", "nearest_atoms_of_the_replaced_atom_Å": {"Si": [1.88, 1.88, 1.88, 1.89]}, "by_charge": {"+3": {"nearest_atoms_Å": {"C": [2.16, 2.16, 2.36, 2.37, 2.68], "Si": [2.23, 2.37, 2.37, 2.42, 2.43, 2.67]}, "guest_off_its_site_Å": 1.64, "largest_move_of_a_host_atom_Å": 0.43, "the_cell's_moment_μB": 1, "moment_on_the_guest_μB": 0.6, "highest_filled_orbital": {"eV": -0.02, "percent_on_the_guest": 35}, "lowest_empty_orbital": {"eV": 1.78, "percent_on_the_guest": 43}}, "+2": {"nearest_atoms_Å": {"Si": [2.19, 2.32, 2.32, 2.45, 2.45, 2.69], "C": [2.21, 2.21, 2.37, 2.37, 2.73]}, "guest_off_its_site_Å": 1.57, "largest_move_of_a_host_atom_Å": 0.46, "the_cell's_moment_μB": 0, "highest_filled_orbital": {"eV": 0.59, "percent_on_the_guest": 43}, "lowest_empty_orbital": {"eV": 2.65, "percent_on_the_guest": 34}}, "+1": {"nearest_atoms_Å": {"Si": [2.2, 2.26, 2.27, 2.62, 2.62], "C": [2.27, 2.27, 2.48, 2.49]}, "guest_off_its_site_Å": 1.24, "largest_move_of_a_host_atom_Å": 0.51, "the_cell's_moment_μB": 1, "moment_on_the_guest_μB": 0.57, "highest_filled_orbital": {"eV": 0.88, "percent_on_the_guest": 35}, "lowest_empty_orbital": {"eV": 2.4, "percent_on_the_guest": 33}}, "0": {"nearest_atoms_Å": {"Si": [2.19, 2.22, 2.23, 2.67, 2.69, 2.69], "C": [2.33, 2.33, 2.56, 2.57]}, "guest_off_its_site_Å": 1.1, "largest_move_of_a_host_atom_Å": 0.49, "the_cell's_moment_μB": 0, "highest_filled_orbital": {"eV": 1.27, "percent_on_the_guest": 43}, "lowest_empty_orbital": {"eV": 3.25, "percent_on_the_guest": 5}}, "-1": {"nearest_atoms_Å": {"Si": [2.23, 2.24, 2.24, 2.67, 2.67, 2.67], "C": [2.35, 2.35, 2.52, 2.52]}, "guest_off_its_site_Å": 1.11, "largest_move_of_a_host_atom_Å": 0.61, "the_cell's_moment_μB": 1, "moment_on_the_guest_μB": 0.07, "highest_filled_orbital": {"eV": 2.38, "percent_on_the_guest": 8}, "lowest_empty_orbital": {"eV": 3.29, "percent_on_the_guest": 5}}}}, "DD-RSH-CAM": {"moments_and_shares": "Hirshfeld's and Voronoi's, in our DFT code", "nearest_atoms_of_the_replaced_atom_Å": {"Si": [1.88, 1.88, 1.88, 1.89]}, "by_charge": {"+3": {"nearest_atoms_Å": {"C": [2.16, 2.16, 2.37, 2.37, 2.67], "Si": [2.23, 2.37, 2.37, 2.42, 2.42, 2.66]}, "guest_off_its_site_Å": 1.64, "largest_move_of_a_host_atom_Å": 0.43, "the_cell's_moment_μB": 1, "moment_on_the_guest_μB": 0.62, "highest_filled_orbital": {"eV": -0.1, "percent_on_the_guest": 32}, "lowest_empty_orbital": {"eV": 2.09, "percent_on_the_guest": 42}}, "+2": {"nearest_atoms_Å": {"Si": [2.19, 2.32, 2.32, 2.44, 2.44, 2.69], "C": [2.21, 2.21, 2.37, 2.37, 2.73]}, "guest_off_its_site_Å": 1.57, "largest_move_of_a_host_atom_Å": 0.45, "the_cell's_moment_μB": 0, "highest_filled_orbital": {"eV": 0.54, "percent_on_the_guest": 42}, "lowest_empty_orbital": {"eV": 2.95, "percent_on_the_guest": 31}}, "+1": {"nearest_atoms_Å": {"Si": [2.2, 2.26, 2.27, 2.61, 2.61], "C": [2.27, 2.27, 2.48, 2.48]}, "guest_off_its_site_Å": 1.25, "largest_move_of_a_host_atom_Å": 0.5, "the_cell's_moment_μB": 1, "moment_on_the_guest_μB": 0.59, "highest_filled_orbital": {"eV": 0.86, "percent_on_the_guest": 34}, "lowest_empty_orbital": {"eV": 2.7, "percent_on_the_guest": 30}}, "0": {"nearest_atoms_Å": {"Si": [2.19, 2.22, 2.22, 2.68, 2.69, 2.69], "C": [2.33, 2.33, 2.57, 2.57]}, "guest_off_its_site_Å": 1.1, "largest_move_of_a_host_atom_Å": 0.49, "the_cell's_moment_μB": 0, "highest_filled_orbital": {"eV": 1.24, "percent_on_the_guest": 42}, "lowest_empty_orbital": {"eV": 3.48, "percent_on_the_guest": 5}}, "-1": {"nearest_atoms_Å": {"Si": [2.23, 2.24, 2.24, 2.67, 2.67, 2.68], "C": [2.35, 2.35, 2.52, 2.53]}, "guest_off_its_site_Å": 1.11, "largest_move_of_a_host_atom_Å": 0.61, "the_cell's_moment_μB": 1, "moment_on_the_guest_μB": 0.07, "highest_filled_orbital": {"eV": 2.37, "percent_on_the_guest": 8}, "lowest_empty_orbital": {"eV": 3.52, "percent_on_the_guest": 4}}}}}, "structure": {"host": {"relaxed_in": "r²SCAN", "relaxed_by": "our DFT code", "cell": {"a": 3.078, "c": 10.077}, "sites": [["Si", "2a", 0, 0, 0], ["Si", "2b", "1/3", "2/3", 0.2501], ["C", "2a", 0, 0, 0.1874], ["C", "2b", "1/3", "2/3", 0.4381]], "starting_structure": "a calculated one from the Alexandria database"}, "defect_in_r²SCAN": {"supercell_vectors_Å": [[0.0, 0.0, 10.077], [9.233, 5.331, 0.0], [0.0, 10.662, 0.0]], "the_16_nearest_atoms_from_the_guest_by_charge_Å": {"+3": [["C", -1.56, 1.29, 0.78], ["C", 1.57, 1.29, 0.78], ["Si", 0.0, -1.68, -1.47], ["Si", 1.74, -0.51, 1.53], ["Si", -1.74, -0.51, 1.53], ["C", -1.55, -0.55, -1.74], ["C", 1.55, -0.55, -1.74], ["Si", -1.66, 1.31, -1.2], ["Si", 1.66, 1.31, -1.2], ["Si", 0.0, 2.23, 1.46], ["C", 0.0, 2.1, -1.72], ["Si", 0.0, -3.24, 1.39], ["C", -3.14, -1.43, 0.78], ["C", 3.14, -1.43, 0.78], ["Si", -3.1, -1.45, -1.11], ["Si", 3.11, -1.45, -1.1]], "+2": [["Si", 1.37, 0.79, -1.53], ["C", -1.97, 0.67, 0.76], ["C", -0.41, -2.05, 0.76], ["Si", -0.47, 1.69, 1.53], ["Si", 1.23, -1.25, 1.53], ["C", -0.37, 1.6, -1.75], ["C", 1.21, -1.12, -1.75], ["Si", -2.02, 0.74, -1.18], ["Si", -0.36, -2.12, -1.18], ["Si", -1.97, -1.14, 1.44], ["C", -1.87, -1.08, -1.73], ["Si", 2.67, 1.54, 1.34], ["C", -0.4, 3.39, 0.79], ["C", 2.74, -2.04, 0.79], ["Si", -0.36, 3.38, -1.11], ["Si", 2.75, -2.0, -1.11]], "+1": [["Si", 1.13, 0.65, -1.77], ["Si", -0.73, 1.62, 1.42], ["Si", 1.04, -1.44, 1.41], ["C", -2.16, 0.53, 0.57], ["C", -0.62, -2.14, 0.57], ["C", -0.6, 1.46, -1.95], ["C", 0.96, -1.25, -1.95], ["Si", -2.19, 0.54, -1.35], ["Si", -0.63, -2.17, -1.35], ["Si", -2.19, -1.26, 1.24], ["Si", 2.3, 1.33, 1.09], ["C", -2.16, -1.25, -1.97], ["C", -0.65, 3.29, 0.61], ["C", 2.52, -2.21, 0.61], ["Si", -0.6, 3.23, -1.29], ["Si", 2.5, -2.14, -1.29]], "0": [["Si", 1.05, 0.6, -1.83], ["Si", -0.82, 1.6, 1.32], ["Si", 0.97, -1.51, 1.32], ["C", -2.24, 0.48, 0.49], ["C", -0.71, -2.18, 0.49], ["C", -0.68, 1.41, -2.05], ["C", 0.88, -1.3, -2.05], ["Si", 2.16, 1.24, 0.99], ["Si", -2.24, 0.48, -1.43], ["Si", -0.7, -2.18, -1.43], ["Si", -2.26, -1.31, 1.14], ["C", -2.25, -1.3, -2.06], ["C", -0.74, 3.26, 0.51], ["C", 2.46, -2.28, 0.51], ["C", -0.75, 1.43, 3.14], ["C", 0.86, -1.36, 3.14]], "-1": [["Si", 0.99, 0.57, -1.93], ["Si", 0.96, -1.5, 1.37], ["Si", -0.82, 1.58, 1.37], ["C", -2.25, 0.47, 0.56], ["C", -0.72, -2.18, 0.56], ["C", -0.75, 1.42, -1.96], ["C", 0.86, -1.36, -1.96], ["Si", -2.25, 0.46, -1.36], ["Si", -0.72, -2.19, -1.36], ["Si", 2.14, 1.23, 1.05], ["Si", -2.27, -1.31, 1.2], ["C", -2.28, -1.32, -2.0], ["C", -0.76, 3.26, 0.59], ["C", 2.44, -2.29, 0.59], ["Si", -0.72, 3.17, -1.31], ["Si", 2.38, -2.21, -1.31]]}}}, "notes": {"on all the methods": ["Charges from +4 to −2 were calculated, in a supercell of 96 atoms whose images lie 10.1 Å apart. There, at one mean-value k-point, away from Γ, VASP relaxed 167 defect structures with PBEsol, and then, with r²SCAN, the best at each charge that the defect held. A relaxation stops, often at its first step in the second functional, once it is predicted to gain under 4 meV more in the first or 8 meV in the second (16 after its first step), and that gain is counted. One that runs out of steps may have up to 50 meV left. The size correction (after Kumagai and Oba) uses a static permittivity of 9.8 to 10.4 by axis. Of the structures in PBEsol, 84 began from random distortions on the reported site, at charges of +4, +3, +2, +1, 0, −1 and −2. Where PBEsol left other forms near the best there, the lowest few were relaxed in r²SCAN too. Last, five in PBEsol began from the best structure of a nearby charge. That stage, with its finds carried to nearby charges, lowered the first supercell's own state by 0.17 eV at −2. Each of two sites of C had its own search through the charges. The numbers here are for the site C2, on which the defect costs least in r²SCAN, to within 0.05 eV, at a charge of 0.", "The levels on the other site are only for information, and are from r²SCAN's energies in the first supercell, counted from HSE06's valence-band top. On C1 it costs 0.04 eV less in mid-gap, and has (+3/+2) at 0.34 eV; (+2/+1) at 1.35 eV; (+1/0) at 1.97 eV; (0/−1) at 2.87 eV.", "Only the nearest neighbours are listed, so longer bonds may be left out.", "An element's sites are numbered in the order in which the structure lists them.", "Every value leaves out spin–orbit coupling, which in r²SCAN hardly changes the host's gap.", "The host was relaxed with its symmetry kept. On a coarser k-mesh that both codes took, VASP's gap with the supercell's PAW files differs from our DFT code's in HSE06 by +0.004 eV (+0.1%), and in DD-RSH-CAM by +0.027 eV (+0.8%).", "DD-RSH-CAM's share of exact exchange comes from the electronic permittivity in r²SCAN, and wasn't made self-consistent. Fitted to the screening in the random-phase approximation on r²SCAN's bands, its inverse range is 1.45 Å⁻¹.", "The search can still miss a lower structure. In 91 settled defects of a random sample, twelve further random starting structures at each charge that they held lowered the least energy at some Fermi level by over 0.1 eV in 11, in r²SCAN's first supercell. The median of those falls was 0.4 eV (17% of the gap), and the largest 1.9 eV. Counting unstable charges too, 27 of 424 states fell by over 0.1 eV. This record's values include no such further random structures.", "At a charge of −2, the stage with random starts replaced the search's earlier state, for a gain of under 0.5 eV. That earlier state didn't go on to any larger supercell or hybrid, where it could be the lower. ", "To scale any error here, 0.1 eV is 3.2% of this crystal's gap in HSE06. The tests and other runs of ours that the methods' notes cite mostly used earlier builds of the programs."], "on r²SCAN": ["Aligned by the mean electrostatic potential, HSE06's valence-band top lies 0.48 eV below r²SCAN's, and its conduction-band bottom 0.05 eV above r²SCAN's, whose gap is 2.61 eV with the supercell's settings. Unless it is said below, a deep level stays put while those edges move, so its depth changes by that edge's shift.", "With r²SCAN, VASP also relaxed the states that are stable or nearly so in a larger supercell, of 184 atoms whose images lie 13.0 Å apart, and corrected them likewise. That changed their energies by −0.06 eV at +3, +0.01 eV at +2, 0.00 eV at +1, +0.05 eV at 0, +0.04 eV at −1 and +0.02 eV at −2. The results include those changes, while the structures and the relaxation that follows a capture are the first cell's. Any other charge takes the change of the nearest one that was repeated. Counting from the valence-band top, the first cell alone gave (+3/+2) at 0.52 eV; (+2/+1) at 1.31 eV; (+1/0) at 1.76 eV; (0/−1) at 3.02 eV.", "At a charge of +2, it has 5 Si at 2.20 to 2.45 Å and 4 C at 2.22 to 2.40 Å, where C had 4 Si at 1.89 Å (of which 1 Si is now 3.36 Å away), and lies 1.6 Å off the site. At a charge of +1, with one unpaired electron and 79% of the atoms' spin on one Mo, it has 5 Si at 2.20 to 2.63 Å and 4 C at 2.29 to 2.51 Å, where C had 4 Si at 1.89 Å (of which 1 Si is now 2.87 Å away), and lies 1.2 Å off the site. At a charge of +3, with one unpaired electron and 76% of the atoms' spin on one Mo, it has 4 C at 2.17 to 2.39 Å and 5 Si at 2.23 to 2.43 Å, where C had 4 Si at 1.89 Å (of which 1 Si is now 3.53 Å away), and lies 1.6 Å off the site. At a charge of 0, it has 3 Si at 2.19 to 2.23 Å and 4 C at 2.34 to 2.58 Å, where C had 4 Si at 1.89 Å (of which 1 Si is now 2.68 Å away), and lies 1.1 Å off the site. At a charge of −1, with one unpaired electron and 39% of the atoms' spin on one Si and one Mo, it has 6 Si at 2.24 to 2.68 Å and 4 C at 2.36 to 2.54 Å, where C had 4 Si at 1.89 Å, and lies 1.1 Å off the site.", "At a charge of 0 the defect can capture a hole from the valence-band top, which frees 1.81 eV. The atoms then move, by 1.4 amu^½ Å in mass-weighted distance, and give 0.26 eV to phonons, so the emission peaks at 1.55 eV. Of that relaxation, 0.10 eV is the correction for the cell's size, mostly for the ions' polarisation beyond it. The motion and its forces are only those within the cell. By the forces that set off that motion, the phonons' mean energy is 79 meV, and so the Huang–Rhys factor is 3.3. That makes the band 0.34 eV wide at half its height in the cold, and 0.35 eV at 300 K. The two states' parabolas cross 2.3 eV up, which is the classical barrier to capture without light. Any error in HSE06's gap passes into these energies. Stiff modes rule the phonons' mean energy, so the Huang–Rhys factor is a lower bound. This isn't the light of a transition within Mo's own d or f shells, which wasn't calculated. In our tests of an earlier version of this method in GaN, emission peaks were 0.15 to 0.9 eV too low, or 4 to 26% of its gap.", "Where Mo has a partly filled d or f shell, its levels are less sure, since r²SCAN misplaces such a shell.", "The supercell's shape and volume were held, and the strain around this Mo reaches its images, so the formation energies may be too high or too low.", "The size correction reaches 3.4 eV in the first supercell, so the energy at a charge of +4 and +3 is less sure. HSE06 often makes so wide a gap too narrow, by a few tenths of an eV or, in the widest, by over 2 eV, so levels may lie further from one edge or both than is given, and one just inside the true gap may be missed. The edges' error also passes into the formation energies of charged states, and of those with a shallow or localised carrier.", "The chemical potentials rest on energies at 0 K in r²SCAN, by our DFT code, of the elements, the host and any competing phases, each relaxed within its symmetry and searched for lower magnetic states in small cells. Those phases were picked from lists of known and predicted crystals by earlier calculations and learned potentials' estimates, so one may have been missed. Unmeasured cells that seem to be only the host with a little of the guest weren't counted."], "on HSE06": ["Our DFT code then relaxed the perfect cell and nine of the defect's structures in HSE06, on the same lattice. The perfect cell's atoms hardly moved. The valence-band top and the gap of 3.14 eV are HSE06's by our DFT code for the crystal's own cell, whose atoms were relaxed likewise, but on a k-mesh and with its symmetry kept. That hardly changed the gap.", "At each structure's end our DFT code searched for a lower electronic state, with the net spin free. The atoms were held in that search, so it can miss a state that is lower only once they have moved. For the states that count it found none more than 0.03 eV lower.", "With r²SCAN, VASP also relaxed the states that are stable or nearly so in a larger supercell, of 184 atoms whose images lie 13.0 Å apart, and corrected them likewise. That changed their energies by −0.06 eV at +3, +0.01 eV at +2, 0.00 eV at +1, +0.05 eV at 0, +0.04 eV at −1 and +0.02 eV at −2. HSE06 wasn't run in that cell, and its energies at those charges are given the same changes. Any other charge takes the change of the nearest one that was repeated.", "As the Fermi level rises through the gap, the defect's charge goes from +3 to +2, then +1, then 0, then −1. (+3/+2) lies 0.43 eV above the valence-band top and 2.71 eV below the conduction-band bottom. (+2/+1) lies 1.23 eV above the valence-band top and 1.91 eV below the conduction-band bottom. (+1/0) lies 1.69 eV above the valence-band top and 1.44 eV below the conduction-band bottom. (0/−1) lies 3.02 eV above the valence-band top and 0.12 eV below the conduction-band bottom.", "Counting from the valence-band top, the study from r²SCAN's energies, in the same gap, has (+3/+2) at 0.59 eV; (+2/+1) at 1.30 eV; (+1/0) at 1.81 eV; (0/−1) at 3.02 eV.", "At a charge of +2, it has 5 Si at 2.19 to 2.45 Å and 4 C at 2.21 to 2.37 Å, where C had 4 Si at 1.89 Å (of which 1 Si is now 3.36 Å away), and lies 1.6 Å off the site. At a charge of +3, with one unpaired electron and 59% of the atoms' spin on one Mo, it has 4 C at 2.16 to 2.37 Å and 5 Si at 2.23 to 2.43 Å, where C had 4 Si at 1.89 Å (of which 1 Si is now 3.55 Å away), and lies 1.6 Å off the site. At a charge of +1, with one unpaired electron and 55% of the atoms' spin on one Mo, it has 5 Si at 2.20 to 2.62 Å and 4 C at 2.27 to 2.49 Å, where C had 4 Si at 1.89 Å (of which 1 Si is now 2.87 Å away), and lies 1.2 Å off the site. At a charge of 0, it has 3 Si at 2.19 to 2.23 Å and 4 C at 2.33 to 2.57 Å, where C had 4 Si at 1.89 Å (of which 1 Si is now 2.67 Å away), and lies 1.1 Å off the site. At a charge of −1, with one unpaired electron, it has 6 Si at 2.23 to 2.67 Å and 4 C at 2.35 to 2.52 Å, where C had 4 Si at 1.89 Å, and lies 1.1 Å off the site.", "The defect's own relaxation in HSE06 gained 0.02 eV at +4, 0.01 eV at +3, 0.01 eV at +2, 0.01 eV at +1, 0.01 eV at 0, 0.01 eV at −1 and 0.01 eV at −2.", "At a charge of 0 the defect can capture a hole from the valence-band top, which frees 1.69 eV. The atoms then move, by 1.5 amu^½ Å in mass-weighted distance, and give 0.30 eV to phonons, so the emission peaks at 1.39 eV. Of that relaxation, 0.10 eV is the correction for the cell's size, mostly for the ions' polarisation beyond it. The motion and its forces are only those within the cell. By the forces that set off that motion, the phonons' mean energy is 75 meV, and so the Huang–Rhys factor is 4.0. That makes the band 0.35 eV wide at half its height in the cold, and 0.37 eV at 300 K. The two states' parabolas cross 1.6 eV up, which is the classical barrier to capture without light. Any error in HSE06's gap passes into these energies. Stiff modes rule the phonons' mean energy, so the Huang–Rhys factor is a lower bound. This isn't the light of a transition within Mo's own d or f shells, which wasn't calculated. This hybrid's light, as it's calculated here, wasn't checked against measurement.", "Where Mo has a partly filled d or f shell, its levels are less sure, since its starting structures and spins come from semilocal functionals, and a hybrid too can misplace such a shell.", "HSE06 often makes so wide a gap too narrow, by a few tenths of an eV or, in the widest, by over 2 eV, so levels may lie further from one edge or both than is given, and one just inside the true gap may be missed."], "on DD-RSH-CAM": ["Our DFT code then relaxed the perfect cell and nine of the defect's structures in DD-RSH-CAM, on the same lattice. The perfect cell's atoms hardly moved. The valence-band top and the gap of 3.34 eV are DD-RSH-CAM's by our DFT code for the crystal's own cell, whose atoms were relaxed likewise, but on a k-mesh and with its symmetry kept. That hardly changed the gap. DD-RSH-CAM's share of exact exchange falls from 100% at short range to 15% at long range, which is the inverse of the crystal's electronic permittivity, and is half way between at 0.3 Å.", "At each structure's end our DFT code searched for a lower electronic state, with the net spin free. The atoms were held in that search, so it can miss a state that is lower only once they have moved. For the states that count it found none more than 0.03 eV lower.", "With r²SCAN, VASP also relaxed the states that are stable or nearly so in a larger supercell, of 184 atoms whose images lie 13.0 Å apart, and corrected them likewise. That changed their energies by −0.06 eV at +3, +0.01 eV at +2, 0.00 eV at +1, +0.05 eV at 0, +0.04 eV at −1 and +0.02 eV at −2. DD-RSH-CAM wasn't run in that cell, and its energies at those charges are given the same changes. Any other charge takes the change of the nearest one that was repeated.", "As the Fermi level rises through the gap, the defect's charge goes from +3 to +2, then +1, then 0, then −1. (+3/+2) lies 0.58 eV above the valence-band top and 2.76 eV below the conduction-band bottom. (+2/+1) lies 1.38 eV above the valence-band top and 1.96 eV below the conduction-band bottom. (+1/0) lies 1.84 eV above the valence-band top and 1.50 eV below the conduction-band bottom. (0/−1) lies 3.12 eV above the valence-band top and 0.22 eV below the conduction-band bottom.", "Counting from the valence-band top, the study from r²SCAN's energies, in HSE06's gap of 3.1 eV, has (+3/+2) at 0.59 eV; (+2/+1) at 1.30 eV; (+1/0) at 1.81 eV; (0/−1) at 3.02 eV. That puts (+3/+2) 2.55 eV, (+2/+1) 1.84 eV, (+1/0) 1.33 eV and (0/−1) 0.12 eV below HSE06's conduction-band bottom.", "At a charge of +2, it has 5 Si at 2.19 to 2.44 Å and 4 C at 2.21 to 2.37 Å, where C had 4 Si at 1.89 Å (of which 1 Si is now 3.38 Å away), and lies 1.6 Å off the site. At a charge of +3, with one unpaired electron and 60% of the atoms' spin on one Mo, it has 4 C at 2.16 to 2.37 Å and 5 Si at 2.23 to 2.42 Å, where C had 4 Si at 1.89 Å (of which 1 Si is now 3.55 Å away), and lies 1.6 Å off the site. At a charge of +1, with one unpaired electron and 56% of the atoms' spin on one Mo, it has 5 Si at 2.20 to 2.61 Å and 4 C at 2.27 to 2.48 Å, where C had 4 Si at 1.89 Å (of which 1 Si is now 2.89 Å away), and lies 1.3 Å off the site. At a charge of 0, it has 3 Si at 2.19 to 2.22 Å and 4 C at 2.33 to 2.57 Å, where C had 4 Si at 1.89 Å (of which 1 Si is now 2.68 Å away), and lies 1.1 Å off the site. At a charge of −1, with one unpaired electron, it has 6 Si at 2.23 to 2.68 Å and 4 C at 2.35 to 2.53 Å, where C had 4 Si at 1.89 Å, and lies 1.1 Å off the site.", "The defect's own relaxation in DD-RSH-CAM gained 0.02 eV at +4, 0.01 eV at +3, 0.01 eV at +2, 0.02 eV at +1, 0.01 eV at 0, 0.01 eV at −1 and 0.01 eV at −2.", "At a charge of 0 the defect can capture a hole from the valence-band top, which frees 1.84 eV. The atoms then move, by 1.6 amu^½ Å in mass-weighted distance, and give 0.31 eV to phonons, so the emission peaks at 1.53 eV. Of that relaxation, 0.10 eV is the correction for the cell's size, mostly for the ions' polarisation beyond it. The motion and its forces are only those within the cell. By the forces that set off that motion, the phonons' mean energy is 73 meV, and so the Huang–Rhys factor is 4.2. That makes the band 0.35 eV wide at half its height in the cold, and 0.37 eV at 300 K. The two states' parabolas cross 1.9 eV up, which is the classical barrier to capture without light. Any error in DD-RSH-CAM's gap passes into these energies. Stiff modes rule the phonons' mean energy, so the Huang–Rhys factor is a lower bound. This isn't the light of a transition within Mo's own d or f shells, which wasn't calculated. This hybrid's light, as it's calculated here, wasn't checked against measurement.", "Where Mo has a partly filled d or f shell, its levels are less sure, since its starting structures and spins come from semilocal functionals, and a hybrid too can misplace such a shell."]}, "run_times": ["HSE06 single point, with a search for lower states, in our DFT code (96 atoms): 147 s on 8 vCPUs (AMD EPYC).", "HSE06 relaxation, with a search for lower states, in our DFT code (96 atoms): 65 s on 8 vCPUs (AMD EPYC).", "HSE06 band edges of the host in our DFT code, 2 runs (8 atoms): 6 to 9 s each on 16 vCPUs (AMD EPYC).", "HSE06 relaxation of the host's own cell in our DFT code (8 atoms): 11 s on 8 vCPUs (AMD EPYC).", "HSE06 relaxation, with a search for lower states, in our DFT code, 9 runs (96 atoms): 13 to 22 s each on one H200.", "DD-RSH-CAM single point, with a search for lower states, in our DFT code (96 atoms): 237 s on 8 vCPUs (AMD EPYC).", "DD-RSH-CAM relaxation, with a search for lower states, in our DFT code (96 atoms): 75 s on 8 vCPUs (AMD EPYC).", "DD-RSH-CAM band edges of the host in our DFT code, 2 runs (8 atoms): 7 to 9 s each on 16 vCPUs (AMD EPYC).", "DD-RSH-CAM relaxation of the host's own cell in our DFT code (8 atoms): 19 s on 8 vCPUs (AMD EPYC).", "DD-RSH-CAM relaxation, with a search for lower states, in our DFT code, 9 runs (96 atoms): 23 to 32 s each on one H200.", "HSE06 single point, with a search for lower states, in our DFT code (96 atoms): 17 s on one H200.", "DD-RSH-CAM single point, with a search for lower states, in our DFT code (96 atoms): 23 s on one H200.", "HSE06 single point of a reference in our DFT code, 2 runs (1 to 4 atoms): 16 to 22 s each on 8 vCPUs (AMD EPYC).", "r²SCAN single point, with a search for lower states, in our DFT code, 6 runs (96 atoms): 43 to 88 s each on 8 vCPUs (AMD EPYC, Intel Xeon).", "r²SCAN single point of a reference in our DFT code, 2 runs (1 to 4 atoms): 4 to 5 s each on 8 vCPUs (AMD EPYC).", "G₀W₀ of the host in our DFT code (8 atoms): 8 s on 16 vCPUs (AMD EPYC).", "G₀W₀ of a doped supercell in our DFT code, 2 runs (96 atoms): 39 to 50 s each on 16 vCPUs (AMD EPYC, Intel Xeon)."]}